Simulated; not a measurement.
{"formula": "Ge4TeSe3", "space_group": "R3m", "property": "core-level shift in X-ray photoemission", "of": {"line": "Te 3d", "reference": "NiTe₂, in space group 164"}, "method": {"name": "r²SCAN without spin–orbit coupling, with a core electron taken out of one atom in a supercell of 32 atoms, and the valence electrons relaxed (ΔSCF). Our own script subtracts the reference crystal's result", "program": "VASP 6.6.1, with our DFT code and pydefect 0.10.1 for a charged supercell's images", "known_error": "In our tests on 31 lines of mostly covalent crystals with a gap and no oxygen or halogen, it missed the measured shifts by 0.3 eV on average, usually too high, and by about 0.9 in diamond, AlN and ZnS, while in ionic oxides most shifts were about 1 eV too high."}, "notes": ["The hole leaves the supercell charged. The screening part includes a correction of +0.08 eV for its periodic images, with the electrons' permittivity of 26.7 to 30.1 that our DFT code gives in r²SCAN.", "Counted from the valence band's top, as the known error's measurements of such crystals are too, a shift tells as much of that top as of the atom's charge. Counted from the Fermi level, as most spectra are, the line would lie higher by up to that top's real distance from the conduction band. The top is r²SCAN's, whose error differs between kinds of state, so a small shift between two crystals with unlike tops may be the functional's.", "If the valence band's top is mainly of the p states of Te, spin–orbit coupling would raise it, and the shift with it, by tenths of an eV.", "A positive shift is a higher binding energy than the reference's. The initial-state part is from the level's depth in the ground state, and the screening part is positive where the hole is screened less well than in the reference. Satellites, vibrations and surfaces are left out.", "The level's depth is from the crystal's own cell, and the screening part from two runs of the supercell with the same settings, with the hole and without. There the hole's atom is a species of its own, and the others may have softer PAW files.", "The reference was calculated at its measured structure.", "The remaining notes are on the crystal's structure and ground state.", "The ground state's two gaps alone don't show whether spin–orbit coupling has inverted the bands.", "With spin–orbit coupling a gap in r²SCAN+rVV10 is usually too narrow, unless the bands are inverted, so it needn't be nearer the real one than the gap without."], "caution": "The crystal's structure or ground state is in some doubt; see the notes after the results.", "structure": {"cell": {"a": 7.955, "c": 10.702}, "sites": [["Ge", "3a", 0, 0, 0], ["Ge", "9b", 0.1599, 0.8401, 0.3338], ["Te", "3a", 0, 0, 0.5296], ["Se", "9b", 0.1672, 0.8328, 0.8763]], "relaxed_in": "r²SCAN+rVV10", "starting_structure": "an ordered model of a disordered alloy, made by putting other elements into a structure from the Materials Project or the Crystallography Open Database and relaxing it with the learned potential PET-OMat"}, "values": {"binding_energy_from_the_valence_band_top_eV": 572.76, "binding_energy_shift_eV": 0.14, "initial_state_part_eV": -0.29, "screening_part_eV": 0.43, "counted_from": "the valence band's top", "reference_counted_from": "the Fermi level"}, "ground_state": {"method": "r²SCAN+rVV10", "program": "our DFT code", "energy_above_hull_meV_per_atom": 65, "magnetic_order": "none"}, "notes_on_the_results": {"notes": ["The remaining notes are on the crystal's structure and ground state.", "In r²SCAN+rVV10, a gap as narrow as this crystal's is often half the real one, or less."]}, "run_times": {"this_property": ["Our DFT code, r²SCAN DFPT permittivity and Born charges with their ground state (8 atoms, 196 k-points, 500-point k-mesh for the density and further k-points of its own for the field's response): 63 s on 16 vCPUs (AMD EPYC).", "pydefect, image-charge correction: 2 s on 4 vCPUs (AMD EPYC).", "Its runs, timed or not, include those on its reference."]}}